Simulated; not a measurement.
{"material": "amorphous Fe₇₃Hf₁₅Si₁₂", "nominal_atomic_percent": {"Fe": 73.0, "Hf": 15.0, "Si": 12.0}, "how_its_cells_were_made": "The learned potential PET-OMat-S 1.0 cooled 4 melts of about 100 atoms (starting temperature 1900 to 2100 K) at 21 to 24 K/ps, with its pressure corrected to DFT's, to 45% of their starting temperature, and then to 300 K in a few ps. VASP, in r²SCAN at one k-point, with collinear spin from a ferromagnetic start, then relaxed each glass's atoms and volume at 0 K. So fast a quench leaves more disorder than a real glass has, and the composition may really crystallise or unmix.", "cell": "Number 1 of 4. One cell's values scatter about the glass's.", "atoms_in_the_cell": {"Fe": 73, "Hf": 15, "Si": 12}, "structure": {"method": "A learned potential's quench, relaxed in r²SCAN by VASP.", "cubic_cell_side_angstrom": 10.983, "positions_angstrom": {"Fe": [[7.8, 2.83, 8.24], [9.03, 8.15, 3.7], [2.95, 7.89, 7.51], [0.8, 2.38, 9.92], [8.06, 5.48, 8.07], [1.2, 6.34, 9.02], [1.03, 0.53, 8.16], [4.22, 0.62, 1.32], [1.25, 4.86, 10.98], [7.67, 4.19, 10.48], [5.18, 4.66, 5.32], [6.64, 0.45, 0.74], [1.71, 7.32, 0.77], [0.91, 2.81, 7.29], [1.47, 3.45, 2.07], [4.68, 0.58, 9.87], [10.52, 0.1, 9.88], [3.15, 10.48, 8.25], [10.86, 6.78, 4.66], [8.69, 7.76, 6.18], [8.2, 6.62, 10.71], [10.22, 10.72, 3.05], [5.42, 9.84, 3.01], [9.85, 7.13, 8.43], [2.13, 6.43, 3.17], [5.88, 3.09, 1.28], [5.42, 0.77, 7.45], [4.6, 2.19, 5.16], [9.07, 10.79, 0.71], [8.42, 1.53, 4.41], [0.92, 5.23, 7.06], [2.15, 0.32, 10.57], [2.31, 4.18, 8.76], [8.6, 10.11, 5.12], [7.75, 10.35, 2.79], [4.57, 7.21, 4.06], [3.19, 9.05, 10.61], [1.94, 0.99, 2.06], [10.17, 3.8, 0.77], [5.37, 5.21, 2.85], [9.46, 8.48, 1.41], [0.44, 8.4, 2.91], [3.92, 2.72, 2.66], [7.43, 4.64, 6.08], [2.72, 0.98, 6.26], [4.19, 7.26, 1.46], [7.4, 9.2, 0.13], [0.56, 7.57, 6.81], [10.61, 6.86, 10.74], [2.95, 3.56, 6.38], [9.04, 2.1, 10.34], [1.53, 9.79, 6.58], [3.26, 5.09, 1.54], [6.66, 3.4, 3.83], [7.76, 4.98, 1.89], [9.78, 9.81, 7.54], [0.51, 9.79, 0.84], [10.89, 1.39, 0.99], [1.56, 10.58, 4.21], [2.08, 2.13, 4.26], [3.8, 0.49, 3.78], [10.65, 2.27, 3.27], [6.35, 0.26, 5.04], [5.78, 7.59, 10.75], [7.43, 6.12, 4.26], [3.2, 4.45, 4.04], [9.38, 3.19, 6.31], [5.68, 5.3, 0.45], [9.0, 4.15, 4.01], [6.67, 8.59, 4.64], [8.21, 0.79, 6.72], [7.63, 8.04, 8.64], [2.97, 6.01, 5.9]], "Hf": [[7.74, 10.96, 9.16], [5.2, 9.09, 8.77], [5.2, 3.8, 8.06], [5.82, 6.9, 6.65], [10.82, 0.9, 5.68], [10.37, 5.96, 2.24], [6.84, 7.57, 2.12], [3.62, 6.29, 9.82], [10.2, 4.38, 9.02], [4.23, 9.62, 5.71], [1.05, 8.95, 9.19], [2.91, 9.26, 2.46], [0.67, 4.27, 4.73], [8.35, 2.21, 1.92], [3.48, 2.96, 10.92]], "Si": [[9.91, 1.63, 8.16], [9.67, 5.59, 6.31], [3.02, 1.9, 8.46], [6.42, 2.22, 10.09], [7.02, 9.59, 6.85], [6.74, 2.45, 6.13], [9.44, 8.91, 10.0], [6.25, 6.03, 9.22], [2.06, 8.07, 4.91], [5.16, 9.58, 0.65], [5.94, 1.26, 2.92], [10.7, 9.17, 5.17]]}}, "density": {"method": "The volume that VASP's r²SCAN gave after the learned potential's quench.", "known_error": "Against 31 measured amorphous metals it was 3% high on average, and its root-mean-square error in a change was 9%.", "g_per_cm3": 8.89}}